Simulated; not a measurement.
{"formula": "CoMnGaO4", "space_group": "P4_122", "property": "magnetic ground state among collinear orders", "method": {"name": "r²SCAN+U (U = 2.3 eV on Co and 1.7 eV on Mn)", "program": "dft", "known_error": "On oxides and halides with a U in our tests, it told rightly whether a magnet has a net moment or is an antiferromagnet in 158 of 184, missed measured ordered moments by 0.3 μB on average, and gave an order to 10 of 11 that really have none. Its competing phases and elements may have used any of our builds. Put on one zero, their energies agreed within 0.13 meV per atom in nine of ten, but about one magnetic run in fifty ended in another state."}, "notes": ["The moments are spins alone, and a site's is that within a sphere whose radius is about 0.4 of its atom's shortest bond.", "A label such as O2 counts that element's sites, in the structure's order.", "In our tests on oxides, the gap in r²SCAN with a U missed measured ones by 0.5 eV on average, and was about as often too wide as too narrow."], "caution": "Some of these results are doubtful; see the notes after them.", "structure": {"cell": {"a": 5.81, "c": 8.808}, "sites": [["Co", "4c", 0.2483, 0.2483, 0.375], ["Mn", "4a", 0, 0.2523, 0], ["Ga", "4b", 0.5, 0.2508, 0], ["O", "8d", 0.0298, 0.2484, 0.752], ["O", "8d", 0.2502, 0.4804, 0.9841]], "relaxed_in": "r²SCAN+U (U = 2.3 eV on Co and 1.7 eV on Mn)", "starting_structure": "a calculated one from the Open Quantum Materials Database"}, "values": {"magnetic_order": "ferrimagnetic", "kind_of_order_is_decided_in_this_method": true, "net_moment_μB_per_formula_unit": 1.0, "magnetisation_T": 0.16, "site_moments_μB": {"Co": -2.5, "Mn": 3.37, "O2": -0.06}, "list_of_orders": [{"order": "the ground state's order (spins opposed in none of the Mn–Mn pairs at 3.04 Å, all of the Co–Mn pairs at 3.43 Å and all at 3.61 Å)", "energy_meV_per_magnetic_atom": -35}, {"order": "spins opposed in none of the Mn–Mn pairs at 3.04 Å, half of the Co–Mn pairs at 3.43 Å and all at 3.61 Å", "energy_meV_per_magnetic_atom": -29}, {"order": "spins opposed in none of the Mn–Mn pairs at 3.04 Å, 3/4 of the Co–Mn pairs at 3.43 Å and 3/4 at 3.61 Å", "energy_meV_per_magnetic_atom": -28}, {"order": "spins opposed in all of the Mn–Mn pairs at 3.04 Å, half of the Co–Mn pairs at 3.43 Å and half at 3.61 Å", "energy_meV_per_magnetic_atom": -22}, {"order": "parallel spins", "energy_meV_per_magnetic_atom": 0}]}, "ground_state": {"method": "r²SCAN+U", "program": "dft", "energy_above_hull_meV_per_atom": 19}, "notes_on_the_results": {"notes": ["By their coarse meshes of k-points, the list's energies can be several meV off.", "Spins are parallel out to 3.02 Å, and opposed in all of the Co–Mn pairs at 3.43 Å and in all at 3.60 Å.", "This is the lowest state found from 31 collinear starts. The list's distances and energies, per Co or Mn atom, are from rougher runs with fewer k-points, on the structure relaxed from parallel spins. With the two compared states relaxed and with the full k-points, this state lies 36 meV per Co or Mn atom below parallel spins. The list leaves out further states, from −27 up.", "The electrons with a U may settle in several states, and this is the lowest that a search found in this cell."]}}